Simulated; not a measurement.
{"formula": "Y2Si2O7", "space_group": "P2_1/m", "property": "point defect", "of": {"defect": "C on O's site", "site": ["O", "2e", 0.9897, 0.25, 0.3354]}, "method": {"name": "HSE06 supercell at one k-point, with the atoms held where r²SCAN left them after a search in PBEsol, and corrected for its size", "program": "VASP 6.6.1, with our DFT code for the band gap and the permittivities, and pydefect 0.10.1 for the correction", "known_error": "Only two deep acceptors' levels were checked, which were 0.06 and 0.13 eV deeper than measured; it binds localised holes less deeply than our study in r²SCAN, by up to 2 eV in the widest gaps."}, "notes": ["The remaining notes are on the crystal's structure and ground state.", "A real form can lie above another if it is made at high pressure or temperature. DFT can also misrank two forms, as r²SCAN puts rutile above anatase, and hcp Co above bcc.", "The gap in r²SCAN is typically 20 to 30% too narrow, by our tests."], "caution": "Some of these results are doubtful; see the notes after them.", "structure": {"cell": {"a": 5.039, "b": 8.074, "c": 7.342, "beta": 108.82}, "sites": [["Y", "4f", 0.2296, 0.0079, 0.2521], ["Si", "2e", 0.1532, 0.25, 0.5732], ["Si", "2e", 0.7131, 0.25, 0.1326], ["O", "2e", 0.4279, 0.25, 0.1856], ["O", "2e", 0.9288, 0.25, 0.6872], ["O", "2e", 0.9897, 0.25, 0.3354], ["O", "4f", 0.2173, 0.5847, 0.9663], ["O", "4f", 0.3305, 0.0805, 0.5934]], "relaxed_in": "r²SCAN", "starting_structure": "a calculated one from the Materials Project"}, "values": {"host_band_gap_eV": 7.07, "stable_charges": [4, 2, 0, -1, -2], "further_charges_may_be_stable": true, "transition_levels": [{"charges": "+4/+2", "above_valence_band_eV": 2.78, "below_conduction_band_eV": 4.29}, {"charges": "+2/0", "above_valence_band_eV": 2.96, "below_conduction_band_eV": 4.11}, {"charges": "0/-1", "above_valence_band_eV": 3.53, "below_conduction_band_eV": 3.54}, {"charges": "-1/-2", "above_valence_band_eV": 4.33, "below_conduction_band_eV": 2.74}]}, "ground_state": {"method": "r²SCAN", "program": "our DFT code", "energy_above_hull_meV_per_atom": 6, "magnetic_order": "none"}, "notes_on_the_results": {"notes": ["Charges from +4 to −2 were calculated, in a supercell of 66 atoms whose images lie 9.5 Å apart. There, at one mean-value k-point, away from Γ, VASP relaxed 28 defect structures with PBEsol, and then, with r²SCAN, the best at each charge that the defect held. A relaxation stops, often at its first step in the second functional, once it is predicted to gain under 4 meV more in the first or 8 meV in the second, and that gain is counted. One that runs out of steps may have up to 50 meV left. The size correction (after Kumagai and Oba) uses a static permittivity of 8.8 to 10.1 by axis. Of three sites it is on the one that is lowest at a charge of −2, by 0.63 and 1.19 eV in PBEsol. Its other charges were started only there, and on another site its levels may differ. Of the five sites that O has, only three were calculated.", "VASP then ran HSE06 on eight of the defect's structures and on the perfect cell, with the atoms held. Those are the states that were stable in r²SCAN or might become so, and the hybrid hasn't tested any other charge. The valence-band top is the perfect cell's highest level, moved by r²SCAN's step from its k-point to the true top, and the gap of 7.1 eV is HSE06's by our DFT code.", "As the Fermi level rises through the gap, the defect's charge goes from +4 to +2, then 0, then −1, then −2. (+4/+2) lies 2.78 eV above the valence-band top and 4.29 eV below the conduction-band bottom. It takes more than one electron at once (negative U), and there the charge +3 lies 0.25 eV higher. (+2/0) lies 2.96 eV above the valence-band top and 4.11 eV below the conduction-band bottom. It takes more than one electron at once (negative U), and there the charge +1 lies 0.32 eV higher. (0/−1) lies 3.53 eV above the valence-band top and 3.54 eV below the conduction-band bottom. (−1/−2) lies 4.33 eV above the valence-band top and 2.74 eV below the conduction-band bottom.", "Counting from the valence-band top, the study from r²SCAN's energies, in the same gap, has (+4/+2) at 2.66 eV; (+2/0) at 2.76 eV; (0/−1) unsettled at 3.50 eV; (−1/−2) at 4.51 eV. That study's energy at a charge of −1 isn't plain r²SCAN's, whose self-interaction tends to spread a carrier. The trapped hole's energy is taken from its orbital, as calculated in the same structure without that carrier.", "At a charge of −2, it has 2 Si at 1.71 Å and 2 Y at 2.31 Å, where O had 2 Si at 1.68 Å and 2 Y at 2.48 Å. At a charge of −1, with one unpaired electron and 53% of the atoms' spin on one C, it has 2 Si at 1.75 Å and 2 Y at 2.43 Å, where O had 2 Si at 1.68 Å and 2 Y at 2.48 Å. At a charge of 0, with two unpaired electrons and 62% of the atoms' spin on one C, it has 2 Si at 1.79 Å and 2 Y at 2.67 Å, where O had 2 Si at 1.68 Å and 2 Y at 2.48 Å, and lies 0.3 Å off the site. At a charge of +2, it has 1 O at 1.27 Å and 1 Si at 1.86 Å, where O had 2 Si at 1.68 Å and 2 Y at 2.48 Å (of which 2 Y are now 2.91 to 3.03 Å away and 1 Si is now 1.88 Å away), and lies 0.4 Å off the site, and one Si atom has moved 1.4 Å off its site. At a charge of +4, it has 2 O at 1.23 to 1.41 Å, where O had 2 Si at 1.68 Å and 2 Y at 2.48 Å (of which 2 Y are now 3.02 to 3.50 Å away and 2 Si are now 2.02 to 2.49 Å away), and lies 1.0 Å off the site, and one Si atom has moved 2.0 Å off its site.", "With self-interaction taken out, the study in r²SCAN traps a hole 4.51 eV from the valence-band top, at a charge of −1. Methods can differ by half an eV or more on such a carrier, even on one structure.", "No charge more positive than +4 was calculated, though it may reach one, so a level may be missing. Each charge's spin was chosen at a k-point that splits degenerate levels, and in PBEsol unless another came close there, so a higher one may be the true one. Only the nearest neighbours are listed, so longer bonds may be left out.", "HSE06 often makes so wide a gap too narrow, by a few tenths of an eV or, in the widest, by over 2 eV, so levels may lie further from one edge or both than is given, and one just inside the true gap may be missed.", "The remaining notes are on the crystal's structure and ground state.", "The crystal lies 6 meV per atom above another structure of this formula, a measured one (COD 2013549) in space group C2/m."]}, "run_times": {"this_property": ["Our DFT code, r²SCAN single point (22 atoms, 36 k-points): 6 s on 4 vCPUs (AMD EPYC 9R45).", "Our DFT code, HSE06 single point with band energies (22 atoms, 24 k-points, bands at 1 k-point): 43 s on 16 vCPUs (AMD EPYC).", "Our DFT code, r²SCAN single point with band energies (22 atoms, 72 k-points, bands at 4 k-points): 31 s on 4 vCPUs (Intel Xeon Platinum 8259CL).", "Our DFT code, r²SCAN DFPT Γ-point phonons, permittivity and Born charges with their ground state (22 atoms, 36 k-points, further k-points of its own for the field's response): 3.3 min on 4 vCPUs (Intel Xeon Platinum 8259CL).", "pydefect, finite-size charge corrections, 42 runs: 2 to 5 s each on 4 vCPUs, summing to 2.0 min.", "Its runs, timed or not, include those on the perfect crystal, and the semilocal search for the defect's structures."]}}